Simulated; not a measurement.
{"formula": "LaMnGe2", "space_group": "P2_1/m", "property": "orbital make-up of the electronic states", "method": {"name": "r²SCAN, with Löwdin's projections of the states", "program": "our DFT code", "known_error": "In our tests on 61 crystals, our DFT code and VASP agreed within 0.05 eV on a centre and 1 point on a share nine times in ten, but another choice of orbitals often changes a share by 10 to 60% of itself, and typically moves a centre by 0.1 eV, or by 0.3 for an early metal's d and 0.7 for a metal's p."}, "notes": ["Our DFT code projects the states on free atoms' orbitals, made orthogonal by Löwdin's method, and our own script averages over energy, so counts and shares are approximate.", "A shell's centre is the mean energy of the middle 80% of its filled states, over all its element's atoms, and its marks are the means around their 10% and 90% points. Its count includes its share of the bonds, so a formally empty shell has one too.", "Energies are from the Fermi level, and states are counted down to −12 eV, or −17 for La 5d, Ge 4s and Ge 4p. A shell may have gaps between its marks, so its centre is a mean and needn't be a level. Weight in a distant band can pull a mark far out, and the centre too.", "Densities of states are of both spins, and are converged to about 5%, except beside narrow peaks and in dips. Those at the Fermi level are averaged over about 0.1 eV, so beside a steep edge they take in its tail.", "The rest of the states lies in shells that aren't named, such as most elements' outer s, or in no orbital, as between the atoms. Most metals' empty p shells aren't projected on, so their neighbours' counts and shares take in part of that weight.", "The d shell of La is wide enough to take in part of the neighbours' states, so its weight in the filled states and at the Fermi level can be too high.", "The f shell of La is empty in the free atom, so its count is mixed in from other states, and its weight in the filled states and at the Fermi level depends much on the projection.", "The remaining notes are on the crystal's structure and ground state.", "A non-collinear magnetic order, of which none was calculated, may be lower.", "r²SCAN can give a metal moments that are too large, or that the real one lacks, and can choose the wrong order."], "values": {"filled_shells": {"La 5d": {"electrons_per_atom": 2.1, "centre_eV": -2.6, "lower_mark_eV": -8.1, "upper_mark_eV": -0.5}, "La 4f": {"electrons_per_atom": 0.2, "centre_eV": -1.68, "lower_mark_eV": -5.2, "upper_mark_eV": -0.2}, "Mn 3d": {"electrons_per_atom": 5.6, "centre_eV": -3.17, "lower_mark_eV": -4.5, "upper_mark_eV": -1.2}, "Ge 4s": {"electrons_per_atom": 1.4, "centre_eV": -8.88, "lower_mark_eV": -10.6, "upper_mark_eV": -4.5}, "Ge 4p": {"electrons_per_atom": 3.0, "centre_eV": -2.97, "lower_mark_eV": -6.2, "upper_mark_eV": -1.0}}, "states_at_the_fermi_level_per_eV_per_atom": 0.53, "mean_states_per_eV_per_atom_in_ranges_from_the_fermi_level": {"−1.5 to 0 eV": 0.46, "−0.3 to 0 eV": 0.42, "0 to 0.3 eV": 0.55, "0 to 1.5 eV": 0.75}, "shares_at_the_fermi_level_percent": {"Mn 3d": 31, "La 5d": 30, "Ge 4p": 23, "Ge 4s": 5, "La 4f": 5, "the rest": 6}, "states_at_the_fermi_level_per_eV_per_atom_of_its_element": {"La 5d": 0.63, "La 4f": 0.11, "Mn 3d": 0.66, "Ge 4s": 0.053, "Ge 4p": 0.24}}, "structure": {"cell": {"a": 4.57, "b": 4.424, "c": 8.746, "beta": 104.34}, "sites": [["La", "2e", 0.0999, 0.25, 0.2091], ["Mn", "2e", 0.3422, 0.25, 0.6284], ["Ge", "2e", 0.465, 0.25, 0.9217], ["Ge", "2e", 0.7795, 0.25, 0.5065]], "relaxed_in": "r²SCAN", "starting_structure": "a calculated one from the Alexandria database"}, "ground_state": {"method": "r²SCAN", "program": "our DFT code", "energy_above_hull_meV_per_atom": 66, "magnetic_order": "antiferromagnetic"}, "notes_on_the_results": {"notes": ["Within 1.5 eV of the Fermi level the density of states, per eV and atom and averaged over about 0.1 eV, is highest (1.19) at the upper end of that range. Within 1.5 eV of the Fermi level it is lowest (0.34) at −0.35 eV.", "The remaining notes are on the crystal's structure and ground state.", "The crystal's relaxation began in space group Cmcm with 8 atoms in the primitive cell, and didn't keep that symmetry.", "Another structure of this formula, one from Alexandria in space group Pnma, lies 18 meV per atom below the crystal."]}, "run_times": {"this_property": ["Our DFT code, r²SCAN single point with density of states (16 atoms, 160 k-points, 960-point k-mesh for the density of states, spin-polarised): 2.0 min on 16 vCPUs (AMD EPYC)."]}}